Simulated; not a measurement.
{"what": "The passage of one Ga atom through monolayer 1H-TaS₂ with two S vacancies, one in each face and as close as they can be.", "series": ["Metals through monolayer 1H-TaS₂ with two S vacancies, one in each face and as close as they can be (the metal changes)", "Ga through openings in monolayer 1H-TaS₂ (the opening changes)", "Ga through sheets with two chalcogen vacancies, one in each face and as close as they can be (the sheet changes)"], "method": "Plane-wave PAW DFT in our DFT code, with a smooth cutoff about 360 eV, Gaussian smearing of 0.1 eV, a dipole correction and a search for lower electronic states at each minimum and top. Structures, and every value that names no other method, are from rev-vdW-DF2 on a shifted 2×2 k-mesh, at its own lattice constant. The values of r²SCAN+rVV10, RPBE are single points at those structures, and not their own minima or saddles. RPBE has no dispersion. In our tests r²SCAN+rVV10 made cells of this sheet magnetic with no guest, which is probably false and makes that method's values noisy. Each value under energies includes the change that rev-vdW-DF2 gave on a shifted 4×4 k-mesh. The periodic cell is neutral, with one guest, and the sheet free-standing, with no substrate, metal film or field. Energies are static, with no zero-point or thermal terms, and with collinear spin and no spin–orbit coupling.", "search": "The learned potential PET-MAD-S 1.6 proposed the structures: it dropped the atom on up to ten spots of each face (or of one, where they're alike) and put it at 16 random places in the sheet, all within 2.5 Å of the defect's middle, and relaxed 11 ways through, of which 1 had its minima relaxed in DFT. The minima and tops given here were then relaxed in rev-vdW-DF2, with every atom free and the cell fixed, the tops by a climbing elastic band. The atom was also dropped into the widest channel in rev-vdW-DF2 itself. The path is the lowest over all those hops, which may be joined through copies by symmetry. Hops that looked far lower than the highest weren't climbed. No path was tried on which the atom stays behind in place of one of the sheet's, so a lower route may exist. The landings and the path were chosen on the coarser k-mesh. In choosing the deepest minimum, one more within 0.15 eV of the lowest was also compared on the finer one.", "lab_check": "The barriers are unchecked, as we found no measured one for a metal's passage through a known opening. Against related measurements, mostly on supported sheets or bulk crystals, r²SCAN+rVV10 missed two of our marks. Taking a top under the free atom's energy plus 0.3 eV as passable, it gave 4 of 5 reported outcomes (3 of them inferred with DFT's help), but not the only one that was blocked, Au at bilayer silica. For K on graphene it gave a binding 46% (0.46 eV) stronger, and a height just over 7% lower, than those on graphite, against marks of 25% and 7%. It met our marks on 6 bond lengths in graphene's holes (1.2% off on average; 4 are EXAFS fits of N-doped carbon powders) and on adatoms' sites and magnetism (5 of 6 right, but not Co's site).", "known_errors": "The search can miss a lower path or minimum. A second one, with other random starts and twice the effort, moved 5 of 58 random cases' barriers by over 0.1 eV: one down by 0.4 eV (53%), and four up by 8 to 14%. Another learned potential led DFT to a barrier over 0.1 eV lower in 2 of 27 (by 4 to 5%), and to such a deeper minimum in 1 of 28 (by 7% of its binding). Cells about twice as large moved 10 barriers by 0.05 eV on average (1.5% of their mean, but 45% of the smallest), and their binding energies by up to 7%, though the cases that depend most on the k-mesh weren't among them. In 4 cases VASP, on the same structures, differed by up to 0.02 eV in the barrier (at most 8%) and up to 0.13 eV in the binding energy (29% of that one).", "definitions": "A minimum counts if the guest has pulled none of the sheet's atoms from its place and lies within 3.3 Å of the defect's axis, or else only where no other was found. A landing is the lowest such one that an atom dropped from that side relaxed into, which can lie within the sheet, or at which the proposed paths stopped at over 2.1 Å from the middle on that side, if the way from there has the same top. A barrier is the path's top over that landing, so it leaves out the energy to get away again afterwards. The binding energy is the free atom's and the empty sheet's, less that of the deepest minimum that counts, which needn't lie on the path. A height is over the sheet's middle plane, as that lies about the atom. The solid metal is α-Ga.", "empty_sheet": {"cell": "Ta16S30", "unstrained_lattice_constant_A": 3.325, "faces_are_alike": true, "widest_straight_channel_radius_to_the_nuclei_A": 1.89, "cell_moment_muB": {"rev-vdW-DF2": 0.0, "r²SCAN+rVV10": 0.42, "RPBE": 0.0}, "work_function_of_the_upper_face_eV": 5.96, "about": "This is the lowest form that was found from starts near the plain cut. One whose atoms have hopped to other sites could be lower.", "largest_move_as_the_opening_relaxed_A": 0.08}, "free_atom_moment_muB": {"rev-vdW-DF2": 1.0, "r²SCAN+rVV10": 1.0, "RPBE": 1.0}, "energies": {"barrier_from_above_eV": {"rev-vdW-DF2": 1.21, "r²SCAN+rVV10": 0.9, "RPBE": 1.55}, "binding_energy_eV": {"rev-vdW-DF2": 2.92, "r²SCAN+rVV10": 3.04, "RPBE": 2.31}, "top_over_the_free_atom_eV": {"rev-vdW-DF2": -1.71, "r²SCAN+rVV10": -2.14, "RPBE": -0.76}, "deepest_minimum_over_the_solid_metal_eV": {"rev-vdW-DF2": -0.26}, "top_over_the_solid_metal_eV": {"rev-vdW-DF2": 0.95}, "deepest_minimum_over_an_adatom_on_the_perfect_sheet_eV": {"rev-vdW-DF2": 0.31, "r²SCAN+rVV10": 0.02, "RPBE": 0.37}, "top_over_an_adatom_on_the_perfect_sheet_eV": {"rev-vdW-DF2": 1.53, "r²SCAN+rVV10": 0.93, "RPBE": 1.91}}, "agreement": {"barrier_from_above": "The 3 functionals span 0.65 eV (54% of rev-vdW-DF2's value), and agree on the sign.", "binding_energy": "The 3 functionals span 0.73 eV (25% of rev-vdW-DF2's value), and agree on the sign.", "top_over_the_free_atom": "The 3 functionals span 1.38 eV (81% of rev-vdW-DF2's value), and agree on the sign."}, "rates": {"about": "log₁₀ of the passages a second of an atom at the upper landing, by Arrhenius's law with an assumed, and not calculated, attempt frequency of 10¹³ per second. It leaves out getting away on the far side, and the atom's leaving by easier ways.", "at_100_C": {"rev-vdW-DF2": -3.3, "r²SCAN+rVV10": 0.8, "RPBE": -7.9, "spread_in_decades": 8.8}, "at_400_C": {"rev-vdW-DF2": 3.9, "r²SCAN+rVV10": 6.3, "RPBE": 1.4, "spread_in_decades": 4.9}}, "landing_from_above": {"height_A": 2.24, "nearest_neighbours_A": {"S": [2.52, 2.52], "Ta": [2.79, 2.79]}, "guest_hirshfeld_moment_muB": 0.0, "guest_bader_charge_e": 0.42, "largest_move_of_a_sheet_atom_A": 0.14, "cell_moment_muB": {"rev-vdW-DF2": 0.0, "r²SCAN+rVV10": 0.36, "RPBE": 0.0}, "work_function_of_the_upper_face_eV": 5.69}, "top_of_the_path": {"height_A": 0.0, "nearest_neighbours_A": {"Ta": [2.43, 2.43, 2.43]}, "guest_hirshfeld_moment_muB": 0.18, "guest_bader_charge_e": -0.36, "largest_move_of_a_sheet_atom_A": 0.55, "cell_moment_muB": {"rev-vdW-DF2": 0.63, "r²SCAN+rVV10": 1.9, "RPBE": 0.91}, "work_function_of_the_upper_face_eV": 5.9, "energy_of_bending_the_sheet_alone_eV": 0.95}, "path": {"about": "From above to below, in rev-vdW-DF2, without the finer mesh. Energies count from the landing from above, and the images' include the smearing's entropy.", "steps": [{"minimum_eV": 0.0, "height_A": 2.24, "nearest_neighbours_A": {"S": [2.52, 2.52], "Ta": [2.79, 2.79]}}, {"hop": "climbed", "top_eV": 1.24, "images_height_A": [2.24, 2.83, 1.66, 0.0, -1.29, -2.44, -2.74, -2.69, -2.24], "images_eV": [0.0, 0.1, 0.45, 1.24, 0.53, 0.18, 0.08, 0.07, 0.0], "images_cell_moment_muB": [0, 0, 0, 0, 0, 0, 0, 0, 0]}, {"minimum_eV": 0.0, "height_A": -2.24, "nearest_neighbours_A": {"S": [2.52, 2.52], "Ta": [2.79, 2.79]}}], "crosses_this_far_from_the_axis_A": 0.0}, "structures": {"about": "Cartesian positions in Å, from rev-vdW-DF2, of the guest and of 24 of the sheet's atoms about its way.", "cell": [[13.302, 0.0, 0.0], [-6.651, 11.52, 0.0], [0.0, 0.0, 17.0]], "empty": ["Ta -1.70 0.98 0.00", "Ta -3.27 3.82 0.00", "S -1.63 2.81 1.59", "S -1.63 2.81 -1.59", "Ta 1.66 -4.81 0.00", "Ta 0.00 -1.87 0.00", "S 1.60 -2.83 1.56", "S 1.60 -2.83 -1.56", "Ta 1.62 0.94 0.00", "S 3.25 0.03 1.56", "S 3.25 0.03 -1.56", "Ta -0.02 3.83 0.00", "S 1.65 2.81 1.55", "S 1.65 2.81 -1.55", "Ta 3.28 -1.90 0.00", "Ta 4.99 0.97 0.00", "Ta 3.32 3.88 0.00", "Ta -4.94 0.92 0.00", "S -3.25 0.01 1.59", "S -3.25 0.01 -1.59", "Ta -1.70 -4.82 0.00", "Ta -3.33 -1.90 0.00", "S -1.61 -2.83 1.55", "S -1.61 -2.83 -1.55"], "landing_from_above": ["Ga 0.00 1.11 2.27", "Ta -1.63 0.89 0.02", "Ta -3.35 3.85 0.01", "S -1.68 2.90 1.66", "S -1.64 2.80 -1.50", "Ta 1.70 -4.81 -0.02", "Ta 0.00 -1.84 -0.06", "S 1.59 -2.82 1.52", "S 1.61 -2.84 -1.59", "Ta 1.63 0.89 0.02", "S 3.29 0.02 1.55", "S 3.25 0.02 -1.56", "Ta 0.00 3.80 0.06", "S 1.67 2.89 1.66", "S 1.64 2.80 -1.50", "Ta 3.31 -1.92 -0.02", "Ta 5.04 0.95 -0.02", "Ta 3.35 3.86 0.01", "Ta -5.04 0.95 -0.02", "S -3.29 0.02 1.55", "S -3.26 0.03 -1.57", "Ta -1.69 -4.81 -0.02", "Ta -3.30 -1.90 -0.02", "S -1.60 -2.81 1.52", "S -1.61 -2.83 -1.58"], "top_of_the_path": ["Ga 0.00 0.00 0.00", "Ta -2.11 1.22 0.00", "Ta -3.37 3.86 0.00", "S -1.66 2.94 1.62", "S -1.66 2.94 -1.62", "Ta 1.66 -4.84 0.00", "Ta 0.00 -2.43 0.00", "S 1.72 -2.91 1.62", "S 1.72 -2.91 -1.62", "Ta 2.10 1.21 0.00", "S 3.38 -0.03 1.62", "S 3.37 -0.03 -1.62", "Ta -0.01 3.85 0.00", "S 1.66 2.95 1.62", "S 1.66 2.95 -1.62", "Ta 3.35 -1.94 0.00", "Ta 5.02 0.98 0.00", "Ta 3.38 3.85 0.00", "Ta -5.03 0.99 0.00", "S -3.38 -0.03 1.62", "S -3.38 -0.03 -1.62", "Ta -1.64 -4.85 0.00", "Ta -3.34 -1.92 0.00", "S -1.72 -2.91 1.62", "S -1.72 -2.91 -1.62"]}, "run_times": ["relaxation with rev-vdW-DF2 in our DFT code (3 atoms): 9 s on 8 vCPUs (AMD EPYC).", "starting structures, relaxed by the learned potential PET-MAD-S 1.6 (46 atoms): 27 s on 4 vCPUs (AMD EPYC).", "rev-vdW-DF2 relaxations in our DFT code, with searches for lower electronic states, 19 runs (46 to 47 atoms): 79 to 298 s each on 16 vCPUs (AMD EPYC, Intel Xeon).", "a search for resting places and paths, by the learned potential PET-MAD-S 1.6 (47 atoms): 446 s on 8 vCPUs (Intel Xeon).", "rev-vdW-DF2 climbing elastic band in our DFT code, with a search for lower electronic states at its top (47 atoms): 489 s on 16 vCPUs (AMD EPYC).", "single points in our DFT code, with searches for lower electronic states, by rev-vdW-DF2, r²SCAN+rVV10, RPBE, 5 runs (1 to 47 atoms): 165 to 2,628 s each on 16 vCPUs (AMD EPYC, AMD EPYC 9755).", "single points in our DFT code, with searches for lower electronic states, by rev-vdW-DF2 (46 atoms): 102 s on 16 vCPUs (AMD EPYC).", "rev-vdW-DF2 relaxation of the solid metal in our DFT code (4 atoms): 24 s on 8 vCPUs (Intel Xeon)."]}